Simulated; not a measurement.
{"formula": "FeRuIrGe", "space_group": "F-43m", "property": "orbital make-up of the electronic states", "method": {"name": "r²SCAN, with Löwdin's projections of the states", "program": "our DFT code", "known_error": "In our tests on 61 crystals, our DFT code and VASP agreed within 0.05 eV on a centre and 1 point on a share nine times in ten, but another choice of orbitals often changes a share by 10 to 60% of itself, and typically moves a centre by 0.1 eV, or by 0.3 for an early metal's d and 0.7 for a metal's p."}, "notes": ["Our DFT code projects the states on free atoms' orbitals, made orthogonal by Löwdin's method, and our own script averages over energy, so counts and shares are approximate.", "A shell's centre is the mean energy of the middle 80% of its filled states, over all its element's atoms, and its marks are the means around their 10% and 90% points. Its count includes its share of the bonds, so a formally empty shell has one too.", "Energies are from the Fermi level, and states are counted down to −12 eV, or −17 for Ge 4s and Ge 4p. A shell may have gaps between its marks, so its centre is a mean and needn't be a level. Weight in a distant band can pull a mark far out, and the centre too.", "Densities of states are of both spins, and are converged to about 5%, except beside narrow peaks and in dips. Those at the Fermi level are averaged over about 0.1 eV, so beside a steep edge they take in its tail.", "The rest of the states lies in shells that aren't named, such as most elements' outer s, or in no orbital, as between the atoms. Most metals' empty p shells aren't projected on, so their neighbours' counts and shares take in part of that weight.", "These states are calculated without spin–orbit coupling, which would split Ir 5d.", "The remaining notes are on the crystal's structure and ground state.", "r²SCAN puts the magnetic metals Cr, Fe and Co too low in energy beside many of their compounds, so one that has been made can seem unstable, most of all where that element is among its competing phases.", "The magnetic orders were compared without spin–orbit coupling, which is strong on Ru, and can change which is lowest.", "r²SCAN can give a metal moments that are too large, or that the real one lacks, and can choose the wrong order."], "values": {"filled_shells": {"Fe 3d": {"electrons_per_atom": 6.5, "centre_eV": -4.36, "lower_mark_eV": -6.3, "upper_mark_eV": -2.0}, "Ru 4d": {"electrons_per_atom": 7.6, "centre_eV": -3.25, "lower_mark_eV": -6.4, "upper_mark_eV": -1.3}, "Ir 5d": {"electrons_per_atom": 8.1, "centre_eV": -4.06, "lower_mark_eV": -6.6, "upper_mark_eV": -1.7}, "Ge 4s": {"electrons_per_atom": 1.3, "centre_eV": -10.91, "lower_mark_eV": -12.1, "upper_mark_eV": -5.3}, "Ge 4p": {"electrons_per_atom": 2.9, "centre_eV": -5.7, "lower_mark_eV": -7.9, "upper_mark_eV": -2.7}}, "states_at_the_fermi_level_per_eV_per_atom": 0.54, "mean_states_per_eV_per_atom_in_ranges_from_the_fermi_level": {"−1.5 to 0 eV": 0.38, "−0.3 to 0 eV": 0.26, "0 to 0.3 eV": 0.91, "0 to 1.5 eV": 1.11}, "shares_at_the_fermi_level_percent": {"Fe 3d": 53, "Ru 4d": 17, "Ir 5d": 16, "Ge 4p": 5, "Ge 4s": 2, "the rest": 6}, "states_at_the_fermi_level_per_eV_per_atom_of_its_element": {"Fe 3d": 1.15, "Ru 4d": 0.37, "Ir 5d": 0.35, "Ge 4s": 0.034, "Ge 4p": 0.11}}, "structure": {"cell": {"a": 6.004}, "sites": [["Fe", "4a", 0, 0, 0], ["Ru", "4c", 0.25, 0.25, 0.25], ["Ir", "4d", 0.75, 0.75, 0.75], ["Ge", "4b", 0.5, 0.5, 0.5]], "relaxed_in": "r²SCAN", "starting_structure": "a calculated one from the Alexandria database"}, "ground_state": {"method": "r²SCAN", "program": "our DFT code", "energy_above_hull_meV_per_atom": 44, "magnetic_order": "ferromagnetic"}, "notes_on_the_results": {"notes": ["Within 1.5 eV of the Fermi level the density of states, per eV and atom and averaged over about 0.1 eV, is highest (1.50) at +0.90 eV. It stays above half of that from +0.12 to +1.33 eV. Within 1.5 eV of the Fermi level it is lowest (0.11) at −0.30 eV."]}, "run_times": {"this_property": ["Our DFT code, r²SCAN single point with density of states (4 atoms, 10×10×10 k-mesh, 19×19×19 k-mesh for the density of states, spin-polarised): 57 s on 4 vCPUs (Intel Xeon)."]}}